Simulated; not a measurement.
{"formula": "Si", "crystal": "Si", "space_group": "Fd-3m", "property": "how much a point defect lowers the lattice thermal conductivity", "of": {"defect": "I on Si's site", "site": "8a (0.125, 0.125, 0.125)", "charge": 2, "unpaired_electrons": 1, "guest's_distance_from_that_site_in_r²SCAN_Å": 0.0, "masses_amu": {"I": 126.9, "Si": 28.1}, "1e20_per_cm3_as_percent_of_the_atoms": 0.2}, "series": ["Defects on Si's site in Si, at a charge of +2, as scatterers of heat", "I on Si's site in Si, at each charge, as a scatterer of heat", "I on Si's site in different crystals, at a charge of +2, as a scatterer of heat"], "method": {"programs": "VASP 6.6.1 for the forces, phono3py 4.13 for three-phonon scattering and the Boltzmann equation, FourPhonon 1.3 for four-phonon scattering, and our own scripts for the sum over the three lowest branches, isotope scattering (by Tamura's formula), relaxations, force constants and T-matrix", "steps": ["The defect's spin and starting structure were taken from a separate search of ours in VASP, among several structures. By that search's energies in r²SCAN, set against HSE06's band edges, this is its stable charge for Fermi levels from 0 to 0.4 eV above the valence-band top, in a gap of 1.14 eV.", "It was relaxed in r²SCAN in supercells of 64 and 216 sites, and from r²SCAN's structure in HSE06 and in PBEsol in 64, each at that method's own lattice constants, in a uniform background charge, with its spin held. Since one k-point can distort a defect in the small supercell, r²SCAN relaxed it there with 4 symmetric ones, and the force that one alone then leaves was taken out of the other two methods' relaxations. Its distances and stretching constants are given for the large supercell in r²SCAN, and for the small one in the other two. ", "In each of those, force constants were calculated for the guest and its first neighbours, and for any far-moved or spin-bearing atoms and their neighbours, by moves of ±0.02 Å, with symmetry used for equivalent atoms. HSE06 and PBEsol take the change from the small supercell to the large one from r²SCAN. Further out, to about 11 Å, the change in the force constants comes from the defect's strain and the pure crystal's third-order constants.", "Each phonon's rate of scattering is the T-matrix's, which holds to all orders for one defect in an endless crystal (after Mingo and others, 2010). It's averaged over the defect's orientations, multiplied by the concentration, and added to the phonon's other rates. A rate that is given for a frequency is a weighted mean over the phonons within about 12% of it, each scaled to it as the fourth power (or within about 20% and as the square, for the pure crystal's). So near a sharp resonance it can be far from the rate at that very frequency. Mass and bonds interfere, so their separate parts don't add up to the whole. A resonance here is a frequency at which one scattering channel's phase shift rises through an odd multiple of π/2, where that channel scatters as strongly as it can. It may be sharp or very broad, and is counted only if the shift goes on by at least 0.1π before it falls back. The shifts are found with the crystal's spectrum smoothed over about 0.2% of its highest frequency, so a resonance that needs a sharper feature of that spectrum, such as a flat band's edge, isn't counted. In 200 tests on coarser grids of frequencies and wavevectors, 96% gave the same result within 3%. In the others the lowest resonance moved by up to 60%, or was found on only one grid.", "The pure crystal was relaxed in each method, at 0 K and with no thermal expansion. HSE06's was relaxed in r²SCAN with the hybrid's change in the forces and stress added, as found in a supercell of 64 atoms.", "Its harmonic force constants come from moving each atom by ±0.02 Å, in r²SCAN in a supercell of 216 atoms. HSE06's and PBEsol's are those, plus the method's own difference from r²SCAN in 64 atoms. Each supercell has one k-point, away from Γ, and a cutoff of 420 eV.", "Its third- and fourth-order constants were fitted to the forces in small, randomly shaken supercells, in r²SCAN and in PBEsol. HSE06 has no fit of its own. It takes r²SCAN's, with the third order multiplied by 1.02, the ratio of the two methods' cubic forces in one shaken supercell.", "The conductivity is the lattice's alone, with three-phonon, four-phonon and natural isotope scattering, and is a mean over directions unless one is named. Relaxation times were summed over a mesh of 29,791 wavevectors, except in the three lowest branches, which our own script summed over 6,000 distinct ones that crowd towards Γ. There the three- and four-phonon rates are interpolated, with the three-phonon ones near Γ calculated on meshes two and four times as fine. For longer waves than were calculated, both are taken to fall as the square of the frequency. What the full solution of the Boltzmann equation adds to the relaxation times' result was taken from a mesh of 9,261 wavevectors, and the tunnelling between branches was added."], "known_error": "This method missed our pass mark against measurements at 300 K. For 11 impurities that give few free carriers, r²SCAN's added thermal resistivity is typically off by a factor of 1.6, either way, where the mark was 1.5. The worst three are off by 2.5 to 3, and the conductivity itself typically by 22%. Of 21 pairs of their samples that differ clearly, 15 are in the right order. A twelfth impurity gave no result. It's much worse for dopants that give free carriers. For five in Si, 3C-SiC and GaN, the measured added resistivity is typically four times r²SCAN's, and can be far more, probably because the carriers' own scattering is left out. So these values aren't those of a crystal with that many free carriers. The change in the force constants is cut off beyond the nearest atoms, in every method alike. Against r²SCAN's own forces for a frozen sound wave, on ten dopants, that put the bonds' part of the scattering off by about 10% in the middle of the acoustic band, and by a typical factor of 1.5 (2.7 at worst) at the lowest frequencies tested, either way. Against published calculations of 12 defects, r²SCAN's added resistivity is within 40% for nine. For three shallow dopants it's about two to four times smaller than theirs, which we haven't explained."}, "results": {"r²SCAN": {"mean_conductivity_at_300_K_without_free_carriers_W_per_m_K": {"pure": 159, "1e17 per cm³": 157, "1e18 per cm³": 147, "1e19 per cm³": 112, "1e20 per cm³": 51.2, "1e21 per cm³": 14.5}, "defects_per_cm3_that_lower_it_by": {"a tenth": 1.6e+18, "half": 3.4e+19}, "with_1e20_defects_per_cm3": {"fall_at_300_K_percent": 68, "added_thermal_resistivity_at_300_K_m_K_per_kW": 13, "conductivity_at_300_K_with_part_of_the_scattering_W_per_m_K": {"the change of mass alone": 69.2, "the change of the bonds alone": 64.8}, "other_conductivities_W_per_m_K": {"at 200 K": {"pure": 285, "with_defects": 66.8}, "at 400 K": {"pure": 110, "with_defects": 42.6}, "at 600 K": {"pure": 67.1, "with_defects": 32.0}, "with boundaries that limit free paths to 20 nm, at 300 K": {"pure": 17.9, "with_defects": 12.5}, "with boundaries that limit free paths to 100 nm, at 300 K": {"pure": 46.2, "with_defects": 21.9}, "with boundaries that limit free paths to 1000 nm, at 300 K": {"pure": 95.0, "with_defects": 30.3}}, "below_which_half_of_the_heat_is_carried_by_relaxation_times_at_300_K": {"frequency_THz": {"pure": 3.1}, "free_path_nm": {"pure": 370}}, "mean_scattering_rates_of_phonons_at_300_K_per_ns": {"1 THz": {"by_their_mass_alone": 0.39, "in_the_pure_crystal": 0.95}, "1.5 THz": {"by_their_mass_alone": 2.8, "in_the_pure_crystal": 2.5}, "2 THz": {"by_their_mass_alone": 16, "in_the_pure_crystal": 5.5}, "3 THz": {"by_their_mass_alone": 330, "in_the_pure_crystal": 14}, "4 THz": {"by_their_mass_alone": 88, "in_the_pure_crystal": 41}, "6 THz": {"by_their_mass_alone": 63, "in_the_pure_crystal": 53}}}, "lowest_resonance": {"frequency_THz": 2.2}, "the_guest's_neighbours": [{"to": "4 Si", "distance_Å": 2.8, "stretching_constant_eV_per_Å2": 0.6}], "Si's_neighbours_in_the_pure_crystal": [{"to": "4 Si", "distance_Å": 2.36, "stretching_constant_eV_per_Å2": 7.8}], "principal_stiffnesses_against_moving_that_atom_alone_eV_per_Å2": {"I": [3.7, 3.7, 3.7], "Si in the pure crystal": [13.8, 13.8, 13.8]}}, "HSE06": {"mean_conductivity_at_300_K_without_free_carriers_W_per_m_K": {"pure": 167, "1e17 per cm³": 166, "1e18 per cm³": 155, "1e19 per cm³": 116, "1e20 per cm³": 53.0, "1e21 per cm³": 14.9}, "defects_per_cm3_that_lower_it_by": {"a tenth": 1.4e+18, "half": 3.2e+19}, "with_1e20_defects_per_cm3": {"fall_at_300_K_percent": 68, "added_thermal_resistivity_at_300_K_m_K_per_kW": 13, "conductivity_at_300_K_with_part_of_the_scattering_W_per_m_K": {"the change of mass alone": 72.1, "the change of the bonds alone": 67.3}, "other_conductivities_W_per_m_K": {"at 200 K": {"pure": 302, "with_defects": 69.4}, "at 400 K": {"pure": 116, "with_defects": 44.2}, "at 600 K": {"pure": 70.9, "with_defects": 33.3}, "with boundaries that limit free paths to 20 nm, at 300 K": {"pure": 18.1, "with_defects": 12.6}, "with boundaries that limit free paths to 100 nm, at 300 K": {"pure": 46.6, "with_defects": 22.0}, "with boundaries that limit free paths to 1000 nm, at 300 K": {"pure": 97.0, "with_defects": 30.5}}, "below_which_half_of_the_heat_is_carried_by_relaxation_times_at_300_K": {"frequency_THz": {"pure": 3.0}, "free_path_nm": {"pure": 440}}, "mean_scattering_rates_of_phonons_at_300_K_per_ns": {"1 THz": {"by_their_mass_alone": 0.39, "in_the_pure_crystal": 0.88}, "1.5 THz": {"by_their_mass_alone": 2.7, "in_the_pure_crystal": 2.3}, "2 THz": {"by_their_mass_alone": 16, "in_the_pure_crystal": 5.0}, "3 THz": {"by_their_mass_alone": 330}, "4 THz": {"by_their_mass_alone": 87, "in_the_pure_crystal": 39}, "6 THz": {"by_their_mass_alone": 63, "in_the_pure_crystal": 56}}}, "lowest_resonance": {"frequency_THz": 2.3}, "the_guest's_neighbours": [{"to": "4 Si", "stretching_constant_eV_per_Å2": 0.9}], "Si's_neighbours_in_the_pure_crystal": [{"to": "4 Si", "distance_Å": 2.35, "stretching_constant_eV_per_Å2": 8.1}], "principal_stiffnesses_against_moving_that_atom_alone_eV_per_Å2": {"I": [3.9, 3.9, 3.9], "Si in the pure crystal": [14.3, 14.3, 14.3]}}, "PBEsol": {"mean_conductivity_at_300_K_without_free_carriers_W_per_m_K": {"pure": 127, "1e17 per cm³": 126, "1e18 per cm³": 118, "1e19 per cm³": 90.1, "1e20 per cm³": 43.2, "1e21 per cm³": 13.0}, "defects_per_cm3_that_lower_it_by": {"a tenth": 1.5e+18, "half": 3.7e+19}, "with_1e20_defects_per_cm3": {"fall_at_300_K_percent": 66, "added_thermal_resistivity_at_300_K_m_K_per_kW": 15, "conductivity_at_300_K_with_part_of_the_scattering_W_per_m_K": {"the change of mass alone": 59.3, "the change of the bonds alone": 56.8}, "other_conductivities_W_per_m_K": {"at 200 K": {"pure": 231, "with_defects": 57.5}, "at 400 K": {"pure": 87.3, "with_defects": 35.3}, "at 600 K": {"pure": 52.9, "with_defects": 26.2}, "with boundaries that limit free paths to 20 nm, at 300 K": {"pure": 15.3, "with_defects": 10.8}, "with boundaries that limit free paths to 100 nm, at 300 K": {"pure": 36.2, "with_defects": 18.1}, "with boundaries that limit free paths to 1000 nm, at 300 K": {"pure": 73.1, "with_defects": 25.0}}, "below_which_half_of_the_heat_is_carried_by_relaxation_times_at_300_K": {"frequency_THz": {"pure": 2.6}, "free_path_nm": {"pure": 540}}, "mean_scattering_rates_of_phonons_at_300_K_per_ns": {"1 THz": {"in_the_pure_crystal": 1.1}, "1.5 THz": {"by_their_mass_alone": 3.9, "in_the_pure_crystal": 2.8}, "2 THz": {"by_their_mass_alone": 29, "in_the_pure_crystal": 6.3}, "3 THz": {"in_the_pure_crystal": 21}, "4 THz": {"by_their_mass_alone": 53, "in_the_pure_crystal": 66}, "6 THz": {"by_their_mass_alone": 51, "in_the_pure_crystal": 84}}}, "lowest_resonance": {"frequency_THz": 2.0}, "the_guest's_neighbours": [{"to": "4 Si"}], "Si's_neighbours_in_the_pure_crystal": [{"to": "4 Si", "distance_Å": 2.35, "stretching_constant_eV_per_Å2": 7.7}], "principal_stiffnesses_against_moving_that_atom_alone_eV_per_Å2": {"I": [3.7, 3.7, 3.7], "Si in the pure crystal": [13.1, 13.1, 13.1]}}}, "structure": {"host": {"cell_in_Å": {"r²SCAN": {"a": 5.44}, "HSE06": {"a": 5.432}, "PBEsol": {"a": 5.436}}, "sites_in_r²SCAN": [["Si", "8a", 0.125, 0.125, 0.125]], "origin_choice": 2, "starting_structure": "a measured one from the Crystallography Open Database"}, "the_guest's_place_in_r²SCAN_as_fractions_of_the_cell": [0.125, 0.125, 0.125], "nearby_atoms_in_r²SCAN_in_Å_from_the_guest_with_x_along_a_and_y_in_the_plane_of_a_and_b": [["I", 0.0, 0.0, 0.0], ["Si", 1.62, -1.62, 1.62], ["Si", 1.62, 1.62, -1.62], ["Si", -1.62, 1.62, 1.62], ["Si", -1.62, -1.62, -1.62], ["Si", 0.03, 2.77, 2.77], ["Si", 0.03, -2.77, -2.77], ["Si", -2.77, -2.77, 0.03], ["Si", -2.77, -0.03, 2.77], ["Si", 2.77, 2.77, 0.03], ["Si", 2.77, -0.03, -2.77], ["Si", -0.03, 2.77, -2.77], ["Si", -2.77, 0.03, -2.77], ["Si", -2.77, 2.77, -0.03], ["Si", -0.03, -2.77, 2.77], ["Si", 2.77, -2.77, -0.03], ["Si", 2.77, 0.03, 2.77]]}, "notes": {"on all the methods": ["These values are for this defect alone, spread at random, with no clusters or precipitates. The higher concentrations may be far more than the crystal can dissolve.", "A charged defect comes with free carriers or with other defects that balance its charge, and their own scattering is left out, as is any heat that carriers conduct. For a shallow dopant, the free carriers can scatter more than the dopant does.", "Scattering by the defect's spin, or by its hopping between equivalent distortions, is left out.", "Spin–orbit coupling is left out.", "In r²SCAN, the added resistivity at 1e20 per cm³ changes by 2.7% without the finest mesh of wavevectors, by relaxation times.", "In the small supercell, one k-point leaves a force of up to 0.17 eV/Å in r²SCAN on the structure that was relaxed with several. So the defect feels its periodic images strongly there, and the other methods' differences from r²SCAN are less sure.", "The pure crystal's own force constants and scattering rates were calculated once beforehand, in 83 core-hours, which the runs below leave out.", "VASP prints its BRMIX warning once in a charged cell's first, rough run, since that starts from neutral atoms' density. That one is harmless."], "on r²SCAN": ["Left free, it lost some of the symmetry of r²SCAN's structure in the small supercell, but gained only 5 meV by that. The single k-point lacks that symmetry too and is the likely cause, so it was relaxed again with the symmetry held, and that is the structure used."], "on HSE06": ["Left free, it lost some of the symmetry of r²SCAN's structure in the small supercell, but gained under 1 meV by that. The single k-point lacks that symmetry too and is the likely cause, so it was relaxed again with the symmetry held, and that is the structure used."], "on PBEsol": ["Left free, it lost some of the symmetry of r²SCAN's structure in the small supercell, but gained only 3 meV by that. The single k-point lacks that symmetry too and is the likely cause, so it was relaxed again with the symmetry held, and that is the structure used."]}, "run_times": ["r²SCAN relaxation in VASP, 4 runs (64 to 216 atoms): 648 to 2,984 s each on 32 vCPUs (AMD EPYC, Intel Xeon).", "r²SCAN relaxation in VASP (64 atoms): 99 s on 16 vCPUs (AMD EPYC).", "r²SCAN force constants in VASP, 4 runs (64 atoms): 609 to 1,551 s each on 16 vCPUs (AMD EPYC, Intel Xeon).", "the change in the force constants, and the supercell's stability, 14 runs: 1 to 3 s each on 4 vCPUs (AMD EPYC, Intel Xeon).", "r²SCAN force constants in VASP, 3 runs (216 atoms): 2,121 to 4,346 s each on 32 vCPUs (AMD EPYC, Intel Xeon).", "the change in the force constants, matched between the supercells, 3 runs: 3 to 5 s each on 4 vCPUs (Intel Xeon).", "the T-matrix, and the Boltzmann equation in phono3py, 3 runs: 276 to 457 s each on 16 vCPUs (AMD EPYC, Intel Xeon).", "the scattering's phase shifts, for any resonances, 3 runs: 66 to 70 s each on 16 vCPUs (AMD EPYC, Intel Xeon).", "HSE06 relaxation in VASP, 2 runs (64 atoms): 432 to 538 s each on 16 vCPUs (AMD EPYC).", "HSE06 single point, with the orbitals' phases, in VASP (64 atoms): 376 s on 16 vCPUs (AMD EPYC).", "HSE06 force constants in VASP, 17 runs (64 atoms): 920 to 1,600 s each on 16 vCPUs (AMD EPYC, Intel Xeon).", "PBEsol relaxation in VASP, 2 runs (64 atoms): 94 to 109 s each on 16 vCPUs (AMD EPYC, Intel Xeon).", "PBEsol force constants in VASP, 2 runs (64 atoms): 401 to 2,087 s each on 16 vCPUs (AMD EPYC, Intel Xeon)."]}